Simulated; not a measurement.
{"formula": "SrLaAsS", "space_group": "R3m", "property": "electric field gradients and quadrupole couplings", "method": {"name": "r²SCAN+rVV10", "program": "dft", "known_error": "In our tests on 74 crystals, 83 quadrupole couplings of various elements lay typically 10% from the measured ones, and within 25% four times in five, though small ones can be far off."}, "notes": ["The gradients are for atoms at rest. Vzz is the tensor's principal value of largest size. A coupling is the size of eQVzz/h, for the isotope's tabulated quadrupole moment Q (Stone, IAEA, INDC(NDS)-0833, 2021)."], "caution": "The crystal's structure or ground state is in some doubt; see the notes after the results.", "structure": {"cell": {"a": 4.339, "c": 21.114}, "sites": [["Sr", "3a", 0, 0, 0], ["La", "3a", 0, 0, 0.4989], ["As", "3a", 0, 0, 0.7552], ["S", "3a", 0, 0, 0.2475]], "relaxed_in": "r²SCAN+rVV10", "starting_structure": "a calculated one from the Alexandria database"}, "values": {"sites": {"Sr": {"Vzz_1e21_V_per_m2": -0.31, "asymmetry": 0.0, "isotope": "87Sr", "quadrupole_coupling_size_MHz": 2.26, "highest_NQR_line_MHz": 0.376}, "La": {"Vzz_1e21_V_per_m2": 2.97, "asymmetry": 0.0, "isotope": "139La", "quadrupole_coupling_size_MHz": 14.8, "highest_NQR_line_MHz": 3.17}, "As": {"Vzz_1e21_V_per_m2": 2.62, "asymmetry": 0.0, "Vzz_axis": "along c", "isotope": "75As", "quadrupole_coupling_size_MHz": 19.7, "highest_NQR_line_MHz": 9.84}, "S": {"Vzz_1e21_V_per_m2": -1.1, "asymmetry": 0.0, "isotope": "33S", "quadrupole_coupling_size_MHz": 1.85, "highest_NQR_line_MHz": 0.925}}}, "ground_state": {"method": "r²SCAN+rVV10", "program": "dft", "energy_above_hull_meV_per_atom": 75, "magnetic_order": "none"}, "notes_on_the_results": {"notes": ["By Löwdin's projections, As's p orbital along the axis of Vzz holds 1.34 electrons, and the two across it 1.34 each on average. These counts move charge from anions to cations, so they compare only between sites with like neighbours, and to about 0.03 electron. In our tests an imbalance of under 0.2 electron followed the gradient poorly.", "The remaining notes are on the crystal's structure and ground state.", "At its size, the gap in r²SCAN+rVV10 is typically 20 to 40% too narrow, by our tests, and can be under half the real one."]}, "run_times": {"this_property": ["r²SCAN+rVV10 single point with electric field gradients (4 atoms, 392 k-points): 10 s on 4 vCPUs (AMD EPYC).", "r²SCAN+rVV10 single point (4 atoms, 392 k-points): 13 s on 4 vCPUs (AMD EPYC).", "Together these used 92 vCPU-seconds."]}}